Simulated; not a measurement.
{"material": "monolayer PdS₂ on AuIn₂(111)", "family": "contacts to monolayer semiconductors", "design": {"channel": "PdS2", "contact": "AuIn2", "face": null}, "system": "monolayer PdS₂ on AuIn₂(111)", "channel": "PdS₂", "contact": "AuIn₂", "contact_structure": "fluorite", "contact_face": "(111)", "method": "One unstrained sheet on a slab of the contact, relaxed in r²SCAN+rVV10 by our DFT code, with 0.1 eV of Gaussian smearing, from a structure that the learned potential PET-MAD had chosen and relaxed. The free sheet's HSE06 band edges, with spin–orbit shifts from r²SCAN in VASP, are placed by the electrostatic potential at the sheet's innermost atoms. The values are the cells' weighted mean.", "check_against_measurements": {"summary": "Against published spectra of 18 monolayers on clean conductors (such as those of Bruix et al.), hole barriers were 0.20 eV off (root mean square, and 0.64 at worst), and the change from one channel to another 0.13 eV off, while three monolayer transistors' electron barriers (Xing et al. and Liu et al.) were 0.16 to 0.63 eV under the calculated ones. The change from one contact to another is much less sure: in those spectra it was 0.23 eV off, no better than predicting no change (0.20), and in devices, mostly of thicker flakes that were calculated as one sheet, it was 0.34 eV off against 0.42, a gain that rests on one laboratory's series, with only 5 of 14 large calculated changes measured at half their size or more. One more measured contact gave no result, as its relaxation didn't settle. A later comparison, with one spectrum each of MoSSe, WSSe, PtTe₂, phosphorene, arsenene and PbI₂ (such as that of Sakano et al.), was worse: their hole barriers were 0.38 eV off (0.73 for phosphorene), and a change of channel 0.41 eV, against 0.73 for predicting none. Beyond those, only the dichalcogenides of Mo and W, PtSe₂, InSe and GaSe were compared. The other properties, the metallic compounds and most of the other contacts weren't.", "properties": {"electron barrier": {"bar": "missed, with an error of 0.23 eV in a change of contact in spectra, against 0.20 for predicting no change, though it met the bar in devices and, over all the spectra, for a change of channel", "least_change_taken_as_resolved": "0.45 eV"}, "hole barrier": {"bar": "missed, with an error of 0.23 eV in a change of contact in spectra, against 0.20 for predicting no change, though it met the bar in devices and, over all the spectra, for a change of channel", "least_change_taken_as_resolved": "0.45 eV"}}, "failed": {"a barrier's change between two contacts, against spectra": "an error in a change of 0.23 eV, against a bar of 0.40 and 0.20 for predicting no change, though it beat that against devices"}}, "limits": "This is an ideal, clean and static contact to an undoped sheet, unlike a metal that is evaporated straight onto one. The free sheet's edges are moved rigidly, which leaves out the contact's screening of the gap and the mixing of their states. Barriers read from transistors can be far lower. Only pure Fe, Co and Ni have spin, and no charge density wave is looked for, though a contact's free top layer can relax into one. The sheet can shift one thin slab's work function by up to about 0.3 eV.", "definitions": "The electron barrier is the sheet's conduction edge less the Fermi level, and the hole barrier the Fermi level less its valence edge. The spacing is between the two facing planes of atoms. The work of separation parts the two without letting either relax.", "free_sheet": {"structure": "pentagonal", "lattice_A": [5.407, 5.526], "ionisation_energy_eV": 6.224, "electron_affinity_eV": 3.987}, "values": {"electron_barrier_eV": 0.469, "hole_barrier_eV": 1.768, "work_function_of_slab_underside_eV": 4.199, "vacuum_level_change_on_adding_sheet_eV": 0.302, "rigid_work_of_separation_J_per_m2": 0.54, "spacing_between_outer_planes_A": 2.441}, "cells": [{"contact_thickness": "9 planes", "contact_strains": [0.0077, -0.0359], "area_A2": 89.64, "weight": 0.5, "values": {"electron_barrier_eV": 0.477, "hole_barrier_eV": 1.76, "work_function_of_slab_underside_eV": 4.2, "vacuum_level_change_on_adding_sheet_eV": 0.312, "rigid_work_of_separation_J_per_m2": 0.536, "spacing_between_outer_planes_A": 2.445}, "largest_force_eV_per_A": 0.04, "structure_from_learned_potential": {"cell_A": [[5.407, 5.526, 0.0], [-10.814, 5.526, 0.0], [0.0, 0.0, 27.561]], "symbols": ["S", "S", "Pd", "Pd", "S", "S", "S", "S", "Pd", "Pd", "S", "S", "S", "S", "Pd", "Pd", "S", "S", "In", "In", "In", "In", "In", "Au", "Au", "Au", "Au", "Au", "In", "In", "In", "In", "In", "In", "In", "In", "In", "In", "Au", "Au", "Au", "Au", "Au", "In", "In", "In", "In", "In", "In", "In", "In", "In", "In", "Au", "Au", "Au", "Au", "Au", "In", "In", "In", "In", "In"], "positions_A": [[-6.43, 9.927, 20.463], [-4.781, 12.691, 20.514], [-4.285, 10.537, 19.794], [-1.542, 13.279, 19.811], [-3.689, 13.829, 19.137], [-2.094, 11.103, 19.253], [-0.968, 4.425, 20.466], [0.541, 7.101, 20.366], [1.164, 4.978, 19.678], [3.879, 7.776, 19.906], [1.752, 8.43, 19.311], [3.334, 5.645, 19.168], [-1.014, 9.879, 20.539], [0.597, 12.708, 20.561], [1.136, 10.549, 19.932], [3.819, 13.281, 19.715], [1.63, 13.894, 19.18], [3.261, 11.09, 19.152], [1.049, 4.517, 16.788], [0.046, 0.043, 16.912], [-2.12, 7.814, 16.778], [-3.227, 3.36, 16.659], [-6.452, 6.762, 16.828], [-3.971, 5.935, 15.792], [0.354, 7.024, 15.726], [-7.2, 9.266, 15.769], [-8.266, 4.842, 15.745], [-0.696, 2.58, 15.8], [-1.442, 5.158, 14.764], [2.884, 6.263, 14.764], [-4.686, 8.473, 14.764], [-5.768, 4.052, 14.764], [-9.012, 7.368, 14.764], [3.605, 3.684, 12.891], [-8.291, 4.789, 12.891], [0.36, 7.0, 12.891], [-0.721, 2.579, 12.891], [-3.965, 5.894, 12.891], [-1.442, 5.158, 11.871], [2.884, 6.263, 11.871], [-4.686, 8.473, 11.871], [-5.768, 4.052, 11.871], [-9.012, 7.368, 11.871], [1.081, 4.421, 10.83], [0.0, 0.0, 10.83], [-2.163, 7.736, 10.83], [-3.244, 3.316, 10.83], [-6.488, 6.631, 10.83], [-4.686, 8.473, 8.979], [-5.768, 4.052, 8.979], [2.884, 6.263, 8.979], [1.802, 1.842, 8.979], [-1.442, 5.158, 8.979], [1.081, 4.421, 7.903], [0.0, 0.0, 7.903], [-2.163, 7.736, 7.903], [-3.244, 3.316, 7.903], [-6.488, 6.631, 7.903], [3.605, 3.684, 7.0], [-8.291, 4.789, 7.0], [0.36, 7.0, 7.0], [-0.721, 2.579, 7.0], [-3.965, 5.894, 7.0]]}, "structure_after_dft": {"cell_A": [[5.407, 5.526, 0.0], [-10.814, 5.526, 0.0], [0.0, 0.0, 27.561]], "symbols": ["S", "S", "Pd", "Pd", "S", "S", "S", "S", "Pd", "Pd", "S", "S", "S", "S", "Pd", "Pd", "S", "S", "In", "In", "In", "In", "In", "Au", "Au", "Au", "Au", "Au", "In", "In", "In", "In", "In", "In", "In", "In", "In", "In", "Au", "Au", "Au", "Au", "Au", "In", "In", "In", "In", "In", "In", "In", "In", "In", "In", "Au", "Au", "Au", "Au", "Au", "In", "In", "In", "In", "In"], "positions_A": [[-6.469, 9.872, 20.516], [-4.826, 12.639, 20.538], [-4.33, 10.491, 19.791], [-1.571, 13.238, 19.827], [-3.727, 13.779, 19.159], [-2.124, 11.062, 19.263], [-1.019, 4.376, 20.436], [0.5, 7.054, 20.364], [1.119, 4.932, 19.659], [3.851, 7.732, 19.86], [1.704, 8.368, 19.264], [3.311, 5.578, 19.186], [-1.034, 9.818, 20.536], [0.57, 12.648, 20.554], [1.097, 10.511, 19.863], [3.787, 13.246, 19.669], [1.583, 13.853, 19.152], [3.234, 11.046, 19.102], [1.05, 4.492, 16.736], [0.036, 0.041, 16.903], [-2.132, 7.809, 16.708], [-3.232, 3.35, 16.586], [-6.45, 6.745, 16.781], [-3.971, 5.934, 15.738], [0.356, 7.013, 15.695], [-7.198, 9.265, 15.742], [-8.275, 4.843, 15.728], [-0.696, 2.57, 15.75], [-1.442, 5.158, 14.76], [2.884, 6.263, 14.76], [-4.686, 8.473, 14.76], [-5.768, 4.052, 14.76], [-9.012, 7.368, 14.76], [3.605, 3.684, 12.877], [-8.291, 4.789, 12.877], [0.36, 7.0, 12.877], [-0.721, 2.579, 12.877], [-3.965, 5.894, 12.877], [-1.442, 5.158, 11.888], [2.884, 6.263, 11.888], [-4.686, 8.473, 11.888], [-5.768, 4.052, 11.888], [-9.012, 7.368, 11.888], [1.081, 4.421, 10.858], [0.0, 0.0, 10.858], [-2.163, 7.736, 10.858], [-3.244, 3.316, 10.858], [-6.488, 6.631, 10.858], [-4.686, 8.473, 9.016], [-5.768, 4.052, 9.016], [2.884, 6.263, 9.016], [1.802, 1.842, 9.016], [-1.442, 5.158, 9.016], [1.081, 4.421, 8.003], [0.0, 0.0, 8.003], [-2.163, 7.736, 8.003], [-3.244, 3.316, 8.003], [-6.488, 6.631, 8.003], [3.605, 3.684, 6.978], [-8.291, 4.789, 6.978], [0.36, 7.0, 6.978], [-0.721, 2.579, 6.978], [-3.965, 5.894, 6.978]]}}, {"contact_thickness": "12 planes", "contact_strains": [0.0077, -0.0359], "area_A2": 89.64, "weight": 0.5, "values": {"electron_barrier_eV": 0.46, "hole_barrier_eV": 1.777, "work_function_of_slab_underside_eV": 4.198, "vacuum_level_change_on_adding_sheet_eV": 0.292, "rigid_work_of_separation_J_per_m2": 0.543, "spacing_between_outer_planes_A": 2.438}, "largest_force_eV_per_A": 0.037, "structure_from_learned_potential": {"cell_A": [[5.407, 5.526, 0.0], [-10.814, 5.526, 0.0], [0.0, 0.0, 31.442]], "symbols": ["S", "S", "Pd", "Pd", "S", "S", "S", "S", "Pd", "Pd", "S", "S", "S", "S", "Pd", "Pd", "S", "S", "In", "In", "In", "In", "In", "Au", "Au", "Au", "Au", "Au", "In", "In", "In", "In", "In", "In", "In", "In", "In", "In", "Au", "Au", "Au", "Au", "Au", "In", "In", "In", "In", "In", "In", "In", "In", "In", "In", "Au", "Au", "Au", "Au", "Au", "In", "In", "In", "In", "In", "In", "In", "In", "In", "In", "Au", "Au", "Au", "Au", "Au", "In", "In", "In", "In", "In"], "positions_A": [[-1.01, 9.879, 24.416], [0.602, 12.706, 24.442], [1.141, 10.547, 23.816], [3.824, 13.279, 23.597], [1.634, 13.894, 23.062], [3.269, 11.085, 23.041], [4.391, 4.397, 24.359], [6.04, 7.163, 24.41], [6.534, 5.01, 23.683], [9.276, 7.752, 23.699], [7.128, 8.303, 23.033], [8.722, 5.578, 23.135], [4.444, 9.952, 24.362], [5.951, 12.627, 24.261], [6.576, 10.503, 23.575], [9.293, 13.301, 23.806], [7.168, 13.953, 23.208], [8.748, 11.169, 23.069], [1.05, 4.517, 20.684], [0.043, 0.042, 20.804], [-2.118, 7.814, 20.667], [-3.227, 3.359, 20.556], [-6.451, 6.76, 20.714], [-3.969, 5.933, 19.687], [0.356, 7.023, 19.62], [-7.202, 9.265, 19.664], [-8.269, 4.841, 19.638], [-0.696, 2.582, 19.696], [-1.442, 5.158, 18.664], [2.884, 6.263, 18.664], [-4.686, 8.473, 18.664], [-5.768, 4.052, 18.664], [-9.012, 7.368, 18.664], [3.605, 3.684, 16.78], [-8.291, 4.789, 16.78], [0.36, 7.0, 16.78], [-0.721, 2.579, 16.78], [-3.965, 5.894, 16.78], [-1.442, 5.158, 15.778], [2.884, 6.263, 15.778], [-4.686, 8.473, 15.778], [-5.768, 4.052, 15.778], [-9.012, 7.368, 15.778], [1.081, 4.421, 14.737], [0.0, 0.0, 14.737], [-2.163, 7.736, 14.737], [-3.244, 3.316, 14.737], [-6.488, 6.631, 14.737], [-4.686, 8.473, 12.902], [-5.768, 4.052, 12.902], [2.884, 6.263, 12.902], [1.802, 1.842, 12.902], [-1.442, 5.158, 12.902], [1.081, 4.421, 11.869], [0.0, 0.0, 11.869], [-2.163, 7.736, 11.869], [-3.244, 3.316, 11.869], [-6.488, 6.631, 11.869], [3.605, 3.684, 10.835], [-8.291, 4.789, 10.835], [0.36, 7.0, 10.835], [-0.721, 2.579, 10.835], [-3.965, 5.894, 10.835], [-2.163, 7.736, 8.983], [-3.244, 3.316, 8.983], [0.0, 0.0, 8.983], [-6.488, 6.631, 8.983], [1.081, 4.421, 8.983], [3.605, 3.684, 7.903], [-8.291, 4.789, 7.903], [0.36, 7.0, 7.903], [-0.721, 2.579, 7.903], [-3.965, 5.894, 7.903], [-4.686, 8.473, 7.0], [-5.768, 4.052, 7.0], [2.884, 6.263, 7.0], [1.802, 1.842, 7.0], [-1.442, 5.158, 7.0]]}, "structure_after_dft": {"cell_A": [[5.407, 5.526, 0.0], [-10.814, 5.526, 0.0], [0.0, 0.0, 31.442]], "symbols": ["S", "S", "Pd", "Pd", "S", "S", "S", "S", "Pd", "Pd", "S", "S", "S", "S", "Pd", "Pd", "S", "S", "In", "In", "In", "In", "In", "Au", "Au", "Au", "Au", "Au", "In", "In", "In", "In", "In", "In", "In", "In", "In", "In", "Au", "Au", "Au", "Au", "Au", "In", "In", "In", "In", "In", "In", "In", "In", "In", "In", "Au", "Au", "Au", "Au", "Au", "In", "In", "In", "In", "In", "In", "In", "In", "In", "In", "Au", "Au", "Au", "Au", "Au", "In", "In", "In", "In", "In"], "positions_A": [[-1.023, 9.831, 24.419], [0.586, 12.658, 24.436], [1.11, 10.521, 23.752], [3.8, 13.253, 23.556], [1.599, 13.862, 23.033], [3.248, 11.051, 22.987], [4.36, 4.356, 24.398], [6.003, 7.122, 24.42], [6.498, 4.975, 23.671], [9.257, 7.721, 23.714], [7.102, 8.267, 23.049], [8.705, 5.548, 23.145], [4.398, 9.912, 24.33], [5.919, 12.588, 24.26], [6.539, 10.469, 23.555], [9.271, 13.267, 23.752], [7.123, 13.902, 23.162], [8.729, 11.114, 23.074], [1.047, 4.499, 20.637], [0.037, 0.046, 20.793], [-2.124, 7.817, 20.6], [-3.227, 3.36, 20.485], [-6.444, 6.75, 20.669], [-3.97, 5.94, 19.622], [0.358, 7.019, 19.582], [-7.204, 9.269, 19.628], [-8.277, 4.847, 19.612], [-0.697, 2.575, 19.632], [-1.442, 5.158, 18.632], [2.884, 6.263, 18.632], [-4.686, 8.473, 18.632], [-5.768, 4.052, 18.632], [-9.012, 7.368, 18.632], [3.605, 3.684, 16.757], [-8.291, 4.789, 16.757], [0.36, 7.0, 16.757], [-0.721, 2.579, 16.757], [-3.965, 5.894, 16.757], [-1.442, 5.158, 15.757], [2.884, 6.263, 15.757], [-4.686, 8.473, 15.757], [-5.768, 4.052, 15.757], [-9.012, 7.368, 15.757], [1.081, 4.421, 14.761], [0.0, 0.0, 14.761], [-2.163, 7.736, 14.761], [-3.244, 3.316, 14.761], [-6.488, 6.631, 14.761], [-4.686, 8.473, 12.891], [-5.768, 4.052, 12.891], [2.884, 6.263, 12.891], [1.802, 1.842, 12.891], [-1.442, 5.158, 12.891], [1.081, 4.421, 11.904], [0.0, 0.0, 11.904], [-2.163, 7.736, 11.904], [-3.244, 3.316, 11.904], [-6.488, 6.631, 11.904], [3.605, 3.684, 10.871], [-8.291, 4.789, 10.871], [0.36, 7.0, 10.871], [-0.721, 2.579, 10.871], [-3.965, 5.894, 10.871], [-2.163, 7.736, 9.036], [-3.244, 3.316, 9.036], [0.0, 0.0, 9.036], [-6.488, 6.631, 9.036], [1.081, 4.421, 9.036], [3.605, 3.684, 8.01], [-8.291, 4.789, 8.01], [0.36, 7.0, 8.01], [-0.721, 2.579, 8.01], [-3.965, 5.894, 8.01], [-4.686, 8.473, 6.99], [-5.768, 4.052, 6.99], [2.884, 6.263, 6.99], [1.802, 1.842, 6.99], [-1.442, 5.158, 6.99]]}}], "run_times": ["starting structure from the learned potential PET-MAD, 2 runs (63 to 78 atoms): 56 to 58 s each on 16 vCPUs (AMD EPYC).", "r²SCAN+rVV10 relaxation in our DFT code, 2 runs (63 to 78 atoms): 218 to 352 s each on 16 vCPUs (AMD EPYC).", "r²SCAN+rVV10 single point in our DFT code (63 atoms): 165 s on 16 vCPUs (AMD EPYC).", "r²SCAN+rVV10 single points on the whole and its two parts in our DFT code (63 atoms): 158 s on 16 vCPUs (AMD EPYC).", "r²SCAN+rVV10 single point in our DFT code (78 atoms): 115 s on 60 vCPUs (AMD EPYC).", "r²SCAN+rVV10 single points on the whole and its two parts in our DFT code (78 atoms): 159 s on 16 vCPUs (AMD EPYC)."]}